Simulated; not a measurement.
{"formula": "Bi2CoMnO6", "space_group": "C2/c", "property": "shifts of the vibrations at Γ with pressure", "method": {"name": "harmonic modes at Γ, from force constants by displacements in r²SCAN+U, in cells with 2% less and more volume, with the shape and atoms relaxed, in the same magnetic order", "program": "The DFT code, with our own scripts for the modes and their slopes", "known_error": "We haven't tested a magnet's slopes against measurement, but in 14 insulators without moments, half of 62 measured slopes, all under 10 cm⁻¹ per GPa, were met within 0.4."}, "notes": ["A Grüneisen parameter is −d ln ν/d ln V, and a slope is that times the frequency over the bulk modulus, both at zero pressure and 0 K.", "In our tests, two codes' Grüneisen parameters differed by up to 0.15 for lines above 170 cm⁻¹, and mostly by up to 0.4 for those from 90 to 150, and none under 90 was compared. For a line near 90 cm⁻¹ that pressure softens fast, they were −5.9 and −4.4.", "Polar modes are taken at their transverse frequencies.", "The cell's angles change too, so the axes' changes needn't add up to the volume's.", "The vibrations are calculated without spin–orbit coupling, which can shift them with such heavy atoms.", "The remaining notes are on the crystal's structure and ground state.", "In our tests on oxides, the gap in r²SCAN with a U missed measured ones by 0.5 eV on average, and was about as often too wide as too narrow.", "r²SCAN+U can choose the wrong magnetic order, or give one to a crystal that really has none."], "structure": {"cell": {"a": 9.548, "b": 5.445, "c": 9.645, "beta": 107.98}, "sites": [["Bi", "8f", 0.1328, 0.2183, 0.6251], ["Co", "4e", 0, 0.2428, 0.25], ["Mn", "4c", 0.25, 0.25, 0], ["O", "8f", 0.0921, 0.1922, 0.0808], ["O", "8f", 0.1522, 0.0412, 0.8413], ["O", "8f", 0.1617, 0.4628, 0.3879]], "relaxed_in": "r²SCAN+U (U = 2.3 eV on Co and 1.7 eV on Mn)", "starting_structure": "a calculated one from the Materials Project"}, "values": {"highest_mode_slope_cm-1_per_GPa": 7.0, "highest_mode_gruneisen_parameter": 1.44, "least_gruneisen_parameter_of_modes_from_50_cm-1": -0.37, "modes": [{"frequency_cm-1": 64, "symmetry": "Au", "allowed_in": "infrared", "gruneisen_parameter": 1.5, "slope_cm-1_per_GPa": 0.7, "kinetic_energy_and_motion": "Bi 89%"}, {"frequency_cm-1": 64, "symmetry": "Ag", "allowed_in": "Raman", "gruneisen_parameter": 2.8, "slope_cm-1_per_GPa": 1.4, "kinetic_energy_and_motion": "Bi 86%"}, {"frequency_cm-1": 71, "symmetry": "Bu", "allowed_in": "infrared", "gruneisen_parameter": 1.2, "slope_cm-1_per_GPa": 0.7, "kinetic_energy_and_motion": "Bi 84%"}, {"frequency_cm-1": 75, "symmetry": "Bg", "allowed_in": "Raman", "gruneisen_parameter": 2.1, "slope_cm-1_per_GPa": 1.2, "kinetic_energy_and_motion": "Bi 79%"}, {"frequency_cm-1": 88, "symmetry": "Au", "allowed_in": "infrared", "gruneisen_parameter": 0.9, "slope_cm-1_per_GPa": 0.6, "kinetic_energy_and_motion": "Bi 53%, O 32%"}, {"frequency_cm-1": 90, "symmetry": "Bu", "allowed_in": "infrared", "gruneisen_parameter": 2.7, "slope_cm-1_per_GPa": 1.9, "kinetic_energy_and_motion": "O 53%, Bi 22%, Mn 20%"}, {"frequency_cm-1": 92, "symmetry": "Au", "allowed_in": "infrared", "gruneisen_parameter": 1.0, "slope_cm-1_per_GPa": 0.7, "kinetic_energy_and_motion": "Bi 58%, O 25%"}, {"frequency_cm-1": 97, "symmetry": "Bg", "allowed_in": "Raman", "gruneisen_parameter": 0.6, "slope_cm-1_per_GPa": 0.4, "kinetic_energy_and_motion": "Bi 87%"}, {"frequency_cm-1": 101, "symmetry": "Ag", "allowed_in": "Raman", "gruneisen_parameter": 1.5, "slope_cm-1_per_GPa": 1.2, "kinetic_energy_and_motion": "Bi 95%"}, {"frequency_cm-1": 103, "symmetry": "Bg", "allowed_in": "Raman", "gruneisen_parameter": 0.7, "slope_cm-1_per_GPa": 0.6, "kinetic_energy_and_motion": "Bi 96%"}, {"frequency_cm-1": 110, "symmetry": "Ag", "allowed_in": "Raman", "gruneisen_parameter": 0.2, "slope_cm-1_per_GPa": 0.2, "kinetic_energy_and_motion": "Bi 97%"}, {"frequency_cm-1": 140, "symmetry": "Bu", "allowed_in": "infrared", "gruneisen_parameter": 0.4, "slope_cm-1_per_GPa": 0.4, "kinetic_energy_and_motion": "Bi 39%, O 28%, Mn 17%"}, {"frequency_cm-1": 147, "symmetry": "Bg", "allowed_in": "Raman", "gruneisen_parameter": 1.7, "slope_cm-1_per_GPa": 1.9, "kinetic_energy_and_motion": "O 85%"}, {"frequency_cm-1": 179, "symmetry": "Au", "allowed_in": "infrared", "gruneisen_parameter": 1.14, "slope_cm-1_per_GPa": 1.6, "kinetic_energy_and_motion": "O 34%, Co 30%, Mn 19%"}, {"frequency_cm-1": 198, "symmetry": "Ag", "allowed_in": "Raman", "gruneisen_parameter": 1.39, "slope_cm-1_per_GPa": 2.1, "kinetic_energy_and_motion": "Co 69%, O 20%"}, {"frequency_cm-1": 206, "symmetry": "Bu", "allowed_in": "infrared", "gruneisen_parameter": 1.65, "slope_cm-1_per_GPa": 2.6, "kinetic_energy_and_motion": "Co 55%, O 24%"}, {"frequency_cm-1": 212, "symmetry": "Bg", "allowed_in": "Raman", "gruneisen_parameter": 1.98, "slope_cm-1_per_GPa": 3.3, "kinetic_energy_and_motion": "Co 86%"}, {"frequency_cm-1": 220, "symmetry": "Au", "allowed_in": "infrared", "gruneisen_parameter": 1.3, "slope_cm-1_per_GPa": 2.2, "kinetic_energy_and_motion": "O 42%, Co 39%, Mn 17%"}, {"frequency_cm-1": 222, "symmetry": "Bg", "allowed_in": "Raman", "gruneisen_parameter": 1.15, "slope_cm-1_per_GPa": 2.0, "kinetic_energy_and_motion": "Co 73%"}, {"frequency_cm-1": 226, "symmetry": "Ag", "allowed_in": "Raman", "gruneisen_parameter": 1.06, "slope_cm-1_per_GPa": 1.9, "kinetic_energy_and_motion": "O 76%, Co 20%"}, {"frequency_cm-1": 237, "symmetry": "Bu", "allowed_in": "infrared", "gruneisen_parameter": 1.96, "slope_cm-1_per_GPa": 3.6, "kinetic_energy_and_motion": "Co 69%, O 25%"}, {"frequency_cm-1": 251, "symmetry": "Bu", "allowed_in": "infrared", "gruneisen_parameter": 0.79, "slope_cm-1_per_GPa": 1.6, "kinetic_energy_and_motion": "O 62%, Co 22%"}, {"frequency_cm-1": 265, "symmetry": "Bg", "allowed_in": "Raman", "gruneisen_parameter": 0.37, "slope_cm-1_per_GPa": 0.8, "kinetic_energy_and_motion": "O 90%"}, {"frequency_cm-1": 277, "symmetry": "Ag", "allowed_in": "Raman", "gruneisen_parameter": 0.4, "slope_cm-1_per_GPa": 0.9, "kinetic_energy_and_motion": "O 95%"}, {"frequency_cm-1": 278, "symmetry": "Au", "allowed_in": "infrared", "gruneisen_parameter": 1.04, "slope_cm-1_per_GPa": 2.3, "kinetic_energy_and_motion": "O 70%"}, {"frequency_cm-1": 284, "symmetry": "Bu", "allowed_in": "infrared", "gruneisen_parameter": 1.36, "slope_cm-1_per_GPa": 3.0, "kinetic_energy_and_motion": "O 82%"}, {"frequency_cm-1": 291, "symmetry": "Au", "allowed_in": "infrared", "gruneisen_parameter": 0.95, "slope_cm-1_per_GPa": 2.2, "kinetic_energy_and_motion": "O 49%, Mn 47%"}, {"frequency_cm-1": 312, "symmetry": "Bu", "allowed_in": "infrared", "gruneisen_parameter": 0.56, "slope_cm-1_per_GPa": 1.4, "kinetic_energy_and_motion": "O 67%, Mn 25%"}, {"frequency_cm-1": 313, "symmetry": "Bg", "allowed_in": "Raman", "gruneisen_parameter": 0.66, "slope_cm-1_per_GPa": 1.6, "kinetic_energy_and_motion": "O 94%"}, {"frequency_cm-1": 329, "symmetry": "Au", "allowed_in": "infrared", "gruneisen_parameter": 0.45, "slope_cm-1_per_GPa": 1.2, "kinetic_energy_and_motion": "O 76%, Mn 22%"}, {"frequency_cm-1": 343, "symmetry": "Ag", "allowed_in": "Raman", "gruneisen_parameter": -0.37, "slope_cm-1_per_GPa": -1.0, "kinetic_energy_and_motion": "O 98%"}, {"frequency_cm-1": 356, "symmetry": "Ag", "allowed_in": "Raman", "gruneisen_parameter": 0.61, "slope_cm-1_per_GPa": 1.7, "kinetic_energy_and_motion": "O 98%"}, {"frequency_cm-1": 359, "symmetry": "Bg", "allowed_in": "Raman", "gruneisen_parameter": 0.29, "slope_cm-1_per_GPa": 0.8, "kinetic_energy_and_motion": "O 99%"}, {"frequency_cm-1": 368, "symmetry": "Bu", "allowed_in": "infrared", "gruneisen_parameter": 0.21, "slope_cm-1_per_GPa": 0.6, "kinetic_energy_and_motion": "O 78%, Mn 22%"}, {"frequency_cm-1": 378, "symmetry": "Au", "allowed_in": "infrared", "gruneisen_parameter": -0.21, "slope_cm-1_per_GPa": -0.6, "kinetic_energy_and_motion": "O 85%"}, {"frequency_cm-1": 394, "symmetry": "Ag", "allowed_in": "Raman", "gruneisen_parameter": 0.74, "slope_cm-1_per_GPa": 2.3, "kinetic_energy_and_motion": "O 99%"}, {"frequency_cm-1": 395, "symmetry": "Au", "allowed_in": "infrared", "gruneisen_parameter": 0.5, "slope_cm-1_per_GPa": 1.5, "kinetic_energy_and_motion": "O 56%, Mn 42%"}, {"frequency_cm-1": 401, "symmetry": "Bu", "allowed_in": "infrared", "gruneisen_parameter": 0.53, "slope_cm-1_per_GPa": 1.7, "kinetic_energy_and_motion": "O 53%, Mn 46%"}, {"frequency_cm-1": 403, "symmetry": "Au", "allowed_in": "infrared", "gruneisen_parameter": 0.15, "slope_cm-1_per_GPa": 0.5, "kinetic_energy_and_motion": "O 90%"}, {"frequency_cm-1": 417, "symmetry": "Bg", "allowed_in": "Raman", "gruneisen_parameter": 0.42, "slope_cm-1_per_GPa": 1.4, "kinetic_energy_and_motion": "O 98%"}, {"frequency_cm-1": 418, "symmetry": "Bu", "allowed_in": "infrared", "gruneisen_parameter": 0.78, "slope_cm-1_per_GPa": 2.5, "kinetic_energy_and_motion": "Mn 50%, O 49%"}, {"frequency_cm-1": 446, "symmetry": "Bu", "allowed_in": "infrared", "gruneisen_parameter": 1.59, "slope_cm-1_per_GPa": 5.5, "kinetic_energy_and_motion": "O 67%, Mn 32%; stretches Mn–O"}, {"frequency_cm-1": 447, "symmetry": "Ag", "allowed_in": "Raman", "gruneisen_parameter": 0.43, "slope_cm-1_per_GPa": 1.5, "kinetic_energy_and_motion": "O 100%"}, {"frequency_cm-1": 453, "symmetry": "Au", "allowed_in": "infrared", "gruneisen_parameter": 1.91, "slope_cm-1_per_GPa": 6.7, "kinetic_energy_and_motion": "O 64%, Mn 36%; stretches Mn–O"}, {"frequency_cm-1": 453, "symmetry": "Bg", "allowed_in": "Raman", "gruneisen_parameter": 1.46, "slope_cm-1_per_GPa": 5.2, "kinetic_energy_and_motion": "O 100%; stretches Mn–O"}, {"frequency_cm-1": 465, "symmetry": "Ag", "allowed_in": "Raman", "gruneisen_parameter": 1.97, "slope_cm-1_per_GPa": 7.1, "kinetic_energy_and_motion": "O 100%; stretches Mn–O"}, {"frequency_cm-1": 477, "symmetry": "Au", "allowed_in": "infrared", "gruneisen_parameter": 1.64, "slope_cm-1_per_GPa": 6.1, "kinetic_energy_and_motion": "O 77%, Mn 23%; stretches Mn–O"}, {"frequency_cm-1": 481, "symmetry": "Bu", "allowed_in": "infrared", "gruneisen_parameter": 0.65, "slope_cm-1_per_GPa": 2.5, "kinetic_energy_and_motion": "O 92%"}, {"frequency_cm-1": 500, "symmetry": "Bg", "allowed_in": "Raman", "gruneisen_parameter": 1.53, "slope_cm-1_per_GPa": 6.0, "kinetic_energy_and_motion": "O 98%"}, {"frequency_cm-1": 514, "symmetry": "Ag", "allowed_in": "Raman", "gruneisen_parameter": 1.47, "slope_cm-1_per_GPa": 5.9, "kinetic_energy_and_motion": "O 99%; stretches Mn–O"}, {"frequency_cm-1": 534, "symmetry": "Bu", "allowed_in": "infrared", "gruneisen_parameter": 1.67, "slope_cm-1_per_GPa": 6.9, "kinetic_energy_and_motion": "O 87%; stretches Mn–O"}, {"frequency_cm-1": 537, "symmetry": "Bg", "allowed_in": "Raman", "gruneisen_parameter": 0.96, "slope_cm-1_per_GPa": 4.0, "kinetic_energy_and_motion": "O 99%"}, {"frequency_cm-1": 543, "symmetry": "Bu", "allowed_in": "infrared", "gruneisen_parameter": 1.64, "slope_cm-1_per_GPa": 6.9, "kinetic_energy_and_motion": "O 93%; stretches Mn–O"}, {"frequency_cm-1": 554, "symmetry": "Au", "allowed_in": "infrared", "gruneisen_parameter": 0.93, "slope_cm-1_per_GPa": 4.0, "kinetic_energy_and_motion": "O 94%; stretches Mn–O"}, {"frequency_cm-1": 612, "symmetry": "Bg", "allowed_in": "Raman", "gruneisen_parameter": 1.41, "slope_cm-1_per_GPa": 6.7, "kinetic_energy_and_motion": "O 98%; stretches Mn–O"}, {"frequency_cm-1": 615, "symmetry": "Ag", "allowed_in": "Raman", "gruneisen_parameter": 1.35, "slope_cm-1_per_GPa": 6.5, "kinetic_energy_and_motion": "O 100%; stretches Mn–O"}, {"frequency_cm-1": 626, "symmetry": "Au", "allowed_in": "infrared", "gruneisen_parameter": 1.44, "slope_cm-1_per_GPa": 7.0, "kinetic_energy_and_motion": "O 84%, Mn 16%; stretches Mn–O"}], "bulk_modulus_GPa": 128, "percent_change_of_axes_for_1_percent_of_volume": {"a": 0.38, "b": 0.44, "c": 0.22}}, "ground_state": {"method": "r²SCAN+U", "program": "dft", "energy_above_hull_meV_per_atom": 22, "magnetic_order": "ferromagnetic"}, "notes_on_the_results": {"notes": ["A separate calculation of its harmonic spectrum, by frozen waves, found no imaginary mode at its own wavevectors.", "The remaining notes are on the crystal's structure and ground state.", "The crystal's relaxation began in space group C2 with 20 atoms in the primitive cell, and ended within 0.03 Å of the higher symmetry of space group C2/c."]}, "run_times": {"this_property": ["r²SCAN+U relaxation in a fixed cell, 7 runs (20 atoms, 192 k-points, spin-polarised): from 26 s (1 step) to 96 s (6 steps) on 16 vCPUs (AMD EPYC), summing to 7.4 min.", "r²SCAN+U finite-difference Γ-point phonons with their ground state, 3 runs (20 atoms, 96 k-points, spin-polarised): 18 to 19 min each on 16 vCPUs (AMD EPYC), summing to 55 min.", "Together these used 17 vCPU-hours."]}}